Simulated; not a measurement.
{"formula": "C12H20F2GeN2O2", "space_group": "C2/c", "property": "orbital make-up of the electronic states", "method": {"name": "r²SCAN+rVV10, with Löwdin's projections of the states", "program": "our DFT code", "known_error": "In our tests on 61 crystals, our DFT code and VASP agreed within 0.05 eV on a centre and 1 point on a share nine times in ten, but another choice of orbitals often changes a share by 10 to 60% of itself, and typically moves a centre by 0.1 eV, or by 0.3 for an early metal's d and 0.7 for a metal's p."}, "notes": ["Our DFT code projects the states on free atoms' orbitals, made orthogonal by Löwdin's method, and our own script averages over energy, so counts and shares are approximate.", "A shell's centre is the mean energy of the middle 80% of its filled states, over all its element's atoms, and its marks are the means around their 10% and 90% points. Its count includes its share of the bonds, so a formally empty shell has one too.", "What a shell has below the lowest energy that is counted, as in the 2s bands of N, O and F, is left out, so its count can be short.", "Energies are from the valence-band top, and states are counted down to −12 eV, or −17 for Ge 4s. A shell may have gaps between its marks, so its centre is a mean and needn't be a level. Weight in a distant band can pull a mark far out, and the centre too.", "The shares of the highest filled and the lowest empty state are means over any states that are degenerate with them. Those within 0.3 eV can differ, since a flatter band nearby can outweigh that state.", "The rest of the states lies in shells that aren't named, such as most elements' outer s, or in no orbital, as between the atoms.", "The remaining notes are on the crystal's structure and ground state.", "In a crystal of molecules, the gap in r²SCAN+rVV10 was typically 35 to 45% narrower than by G₀W₀ in our tests."], "values": {"filled_shells": {"N 2p": {"electrons_per_atom": 3.2, "centre_eV": -4.45, "lower_mark_eV": -9.8, "upper_mark_eV": -0.2}, "H 1s": {"electrons_per_atom": 0.7, "centre_eV": -4.53, "lower_mark_eV": -9.0, "upper_mark_eV": -1.7}, "Ge 4s": {"electrons_per_atom": 0.9, "centre_eV": -7.31, "lower_mark_eV": -11.3, "upper_mark_eV": -2.4}, "Ge 4p": {"electrons_per_atom": 1.1, "centre_eV": -3.92, "lower_mark_eV": -7.4, "upper_mark_eV": -1.2}, "C 2p": {"electrons_per_atom": 2.9, "centre_eV": -4.43, "lower_mark_eV": -8.2, "upper_mark_eV": -1.7}, "O 2p": {"electrons_per_atom": 4.7, "centre_eV": -3.04, "lower_mark_eV": -7.0, "upper_mark_eV": -0.2}, "F 2p": {"electrons_per_atom": 5.6, "centre_eV": -2.84, "lower_mark_eV": -4.9, "upper_mark_eV": -1.6}}, "shares_within_0.3_eV_of_the_valence_band_top_percent": {"O 2p": 33, "N 2p": 32, "C 2p": 18, "H 1s": 11, "F 2p": 2, "Ge 4s": 1, "Ge 4p": 1, "the rest": 2}, "shares_within_0.3_eV_of_the_conduction_band_bottom_percent": {"C 2p": 48, "H 1s": 15, "O 2p": 14, "N 2p": 13, "Ge 4p": 1, "the rest": 8}, "shares_of_the_highest_filled_state_percent": {"O 2p": 36, "N 2p": 29, "C 2p": 20, "H 1s": 9, "F 2p": 2, "Ge 4s": 1, "the rest": 2}, "shares_of_the_lowest_empty_state_percent": {"C 2p": 48, "H 1s": 17, "O 2p": 14, "N 2p": 12, "Ge 4p": 2, "the rest": 8}}, "structure": {"cell": {"a": 17.488, "b": 7.618, "c": 12.531, "beta": 130.08}, "sites": [["N", "8f", 0.1072, 0.2224, 0.488], ["H", "8f", 0.0092, 0.3773, 0.0608], ["H", "8f", 0.0569, 0.0926, 0.5794], ["H", "8f", 0.1025, 0.4943, 0.5099], ["H", "8f", 0.0987, 0.1794, 0.0009], ["H", "8f", 0.14, 0.1024, 0.8554], ["H", "8f", 0.1515, 0.2474, 0.6853], ["H", "8f", 0.2057, 0.0728, 0.2498], ["H", "8f", 0.2241, 0.2403, 0.0947], ["H", "8f", 0.222, 0.4503, 0.2784], ["H", "8f", 0.2543, 0.0065, 0.9978], ["Ge", "4e", 0, 0.4398, 0.25], ["C", "8f", 0.0535, 0.3875, 0.4401], ["C", "8f", 0.1272, 0.1478, 0.4122], ["C", "8f", 0.1277, 0.1423, 0.6105], ["C", "8f", 0.174, 0.1278, 0.0547], ["C", "8f", 0.1764, 0.0283, 0.9517], ["C", "8f", 0.2036, -0.0044, 0.6713], ["O", "8f", 0.1044, 0.2258, 0.3063], ["F", "8f", 0.0898, 0.3983, 0.7866]], "relaxed_in": "r²SCAN+rVV10", "starting_structure": "a measured one from the Crystallography Open Database"}, "ground_state": {"method": "r²SCAN+rVV10", "program": "our DFT code", "energy_above_hull_meV_per_atom": 137, "magnetic_order": "none"}, "notes_on_the_results": {"notes": ["The remaining notes are on the crystal's structure and ground state.", "Its volume ends 6% smaller than in the measured structure from which it began. The calculation leaves out thermal and zero-point expansion."]}, "run_times": {"this_property": ["Our DFT code, r²SCAN+rVV10 single point with density of states (78 atoms, 4×4×4 k-mesh, 9×9×9 k-mesh for the density of states): 6.4 min on 16 vCPUs (Intel Xeon)."]}}